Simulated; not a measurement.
{"formula": "CeCrSbO6", "space_group": "P-31c", "property": "Bader charges", "method": {"name": "r²SCAN+U (U = 1 eV on Ce and 1 eV on Cr), with Bader's analysis of the density", "program": "our DFT code", "known_error": "In our tests on over 100 crystals, our DFT code's and VASP's mean charges of an element differed by 0.01 e in the median, and by about 0.3 e at most, in perchlorates, where our DFT code's match a calculation with all the electrons."}, "notes": ["A Bader charge is not an oxidation state: in a salt it's usually smaller, and in an alloy it also counts how the atoms share the space.", "Our own script averages the atoms' charges, and gives any maximum of the density on a bond between two like atoms of a non-metal or metalloid to those atoms.", "The values leave out spin–orbit coupling.", "The remaining notes are on the crystal's structure and ground state.", "In our tests on oxides, the gap in r²SCAN with a U missed measured ones by 0.5 eV on average, and was about as often too wide as too narrow.", "r²SCAN+U can choose the wrong magnetic order, or give one to a crystal that really has none."], "structure": {"cell": {"a": 5.162, "c": 9.775}, "sites": [["Ce", "2b", 0, 0, 0], ["Cr", "2c", "1/3", "2/3", 0.25], ["Sb", "2d", "2/3", "1/3", 0.25], ["O", "12i", 0, 0.3572, 0.639]], "relaxed_in": "r²SCAN+U (U = 1 eV on Ce and 1 eV on Cr)", "starting_structure": "a calculated one from the Alexandria database"}, "values": {"mean_charges_e": {"Ce": 2.53, "Cr": 1.9, "Sb": 3.06, "O": -1.25}, "mean_basin_volumes_Å3": {"Ce": 16.1, "Cr": 7.6, "Sb": 8.9, "O": 13.4}}, "ground_state": {"method": "r²SCAN+U", "program": "our DFT code", "energy_above_hull_meV_per_atom": 40, "magnetic_order": "antiferromagnetic"}, "run_times": {"this_property": ["Our DFT code, r²SCAN+U single point with Bader charges (36 atoms, 128 k-points, spin-polarised): 1.9 min on 16 vCPUs (Intel Xeon)."]}}